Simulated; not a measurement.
{"formula": "IrSF", "space_group": "R3m", "property": "orbital make-up of the electronic states", "method": {"name": "r²SCAN+rVV10, with Löwdin's projections of the states", "program": "our DFT code", "known_error": "In our tests on 61 crystals, our DFT code and VASP agreed within 0.05 eV on a centre and 1 point on a share nine times in ten, but another choice of orbitals often changes a share by 10 to 60% of itself, and typically moves a centre by 0.1 eV, or by 0.3 for an early metal's d and 0.7 for a metal's p."}, "notes": ["Our DFT code projects the states on free atoms' orbitals, made orthogonal by Löwdin's method, and our own script averages over energy, so counts and shares are approximate.", "A shell's centre is the mean energy of the middle 80% of its filled states, over all its element's atoms, and its marks are the means around their 10% and 90% points. Its count includes its share of the bonds, so a formally empty shell has one too.", "What a shell has below the lowest energy that is counted, as in the 2s bands of N, O and F, is left out, so its count can be short.", "Energies are from the valence-band top, and states are counted down to −12 eV. A shell may have gaps between its marks, so its centre is a mean and needn't be a level. Weight in a distant band can pull a mark far out, and the centre too.", "The shares of the highest filled and the lowest empty state are means over any states that are degenerate with them. Those within 0.3 eV can differ, since a flatter band nearby can outweigh that state.", "The rest of the states lies in shells that aren't named, such as most elements' outer s, or in no orbital, as between the atoms. Most metals' empty p shells aren't projected on, so their neighbours' counts and shares take in part of that weight.", "These states are calculated without spin–orbit coupling, which would split Ir 5d.", "The remaining notes are on the crystal's structure and ground state.", "In our tests on compounds of Rh, Ir, Pd, Pt or Au with oxygen or a halogen, the gap in r²SCAN+rVV10 was typically 30 to 50% narrower than HSE06's, which may itself be too wide.", "With spin–orbit coupling a gap in r²SCAN+rVV10 is usually too narrow, so it needn't be nearer the real one than the gap without."], "structure": {"cell": {"a": 3.341, "c": 14.657}, "sites": [["Ir", "3a", 0, 0, 0], ["S", "3a", 0, 0, 0.2557], ["F", "3a", 0, 0, 0.7481]], "relaxed_in": "r²SCAN+rVV10", "starting_structure": "a calculated one from the Alexandria database"}, "values": {"filled_shells": {"Ir 5d": {"electrons_per_atom": 7.5, "centre_eV": -2.83, "lower_mark_eV": -6.7, "upper_mark_eV": -0.9}, "S 3p": {"electrons_per_atom": 4.0, "centre_eV": -4.94, "lower_mark_eV": -7.2, "upper_mark_eV": -1.7}, "F 2p": {"electrons_per_atom": 5.6, "centre_eV": -5.73, "lower_mark_eV": -7.0, "upper_mark_eV": -3.1}}, "shares_within_0.3_eV_of_the_valence_band_top_percent": {"Ir 5d": 57, "S 3p": 31, "F 2p": 2, "the rest": 10}, "shares_within_0.3_eV_of_the_conduction_band_bottom_percent": {"Ir 5d": 55, "S 3p": 28, "F 2p": 6, "the rest": 10}, "shares_of_the_highest_filled_state_percent": {"Ir 5d": 54, "S 3p": 33, "the rest": 13}, "shares_of_the_lowest_empty_state_percent": {"Ir 5d": 58, "S 3p": 21, "F 2p": 7, "the rest": 14}}, "ground_state": {"method": "r²SCAN+rVV10", "program": "our DFT code", "energy_above_hull_meV_per_atom": 31, "magnetic_order": "none"}, "run_times": {"this_property": ["Our DFT code, r²SCAN+rVV10 single point with density of states (3 atoms, 9×9×9 k-mesh, 20×20×20 k-mesh for the density of states): 32 s on 4 vCPUs (AMD EPYC)."]}}